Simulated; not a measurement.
{"formula": "In2S3", "space_group": "Cc", "property": "electronic permittivity and Born charges", "method": {"name": "HSE06 perturbation theory, with the ions held, on the structure from r²SCAN+rVV10", "program": "dft", "known_error": "In our tests of HSE06 on 19 crystals without moments, the electronic permittivity was typically 2% from the measured one, and at worst 35% too low."}, "notes": ["The indices and the reflectance, at normal incidence, hold well below the gap and above the vibrations, and the polarisability is by Clausius and Mossotti's relation. A single permittivity is a mean over directions, and the single index and the reflectance follow from the mean electronic permittivity. The principal indices are listed lowest first, and the birefringence is their spread.", "Tensors have x along a and y in the plane of a and b, and a Born tensor is that of the atom at its site's listed position, with a row for each direction of the field. An element's sites are numbered in the structure's order.", "The structure's stability wasn't tested in HSE06.", "The remaining notes are on the crystal's structure and ground state.", "The gap in r²SCAN+rVV10 is typically 20 to 30% too narrow, by our tests."], "caution": "Some of these results are doubtful; see the notes after them.", "values": {"electronic_permittivity": 5.35, "refractive_index": 2.31, "principal_refractive_indices": [2.299, 2.307, 2.336], "birefringence": 0.037, "reflectance_below_the_gap": 0.157, "electronic_polarisability_Å3_per_formula_unit": 18.3, "electronic_permittivity_tensor": [[5.36, 0, -0.06], [0, 5.28, 0], [-0.06, 0, 5.42]], "born_charges_e": [{"site": "In1", "mean": 2.83, "tensor": [[2.89, 0.48, -0.23], [-0.59, 2.75, -0.04], [-0.35, -0.02, 2.85]]}, {"site": "In2", "mean": 2.81, "tensor": [[2.78, 0.54, 0.08], [-0.47, 2.78, -0.3], [0.19, 0.38, 2.86]]}, {"site": "S1", "mean": -1.65, "tensor": [[-2.15, -0.48, -0.05], [-0.52, -1.62, 0.07], [-0.08, -0.04, -1.2]]}, {"site": "S2", "mean": -1.98, "tensor": [[-2.31, -0.62, -0.18], [-0.52, -1.44, 0.42], [-0.21, 0.46, -2.21]]}, {"site": "S3", "mean": -2.0, "tensor": [[-1.22, -0.19, 0.38], [-0.06, -2.47, 0.08], [0.46, -0.08, -2.31]]}]}, "measured": ["Measured on In2S3 (β, I41/amd): electronic permittivity 6.5 (300 K, n-type).", "Measured on In2S3 (I41/amd): electronic permittivity 6.5.", "Measured on In2S3 (γ, P-3m1): refractive index 3.06 (300 K, As-doped).", "Measured on In2S3 (γ, P-3m1): refractive index 2.84 (300 K, Sb-doped)."], "structure": {"cell": {"a": 6.851, "b": 11.776, "c": 6.816, "beta": 109.52}, "sites": [["In", "4a", 0, 0.083, 0], ["In", "4a", 0.0281, 0.2594, 0.5038], ["S", "4a", 0.1298, 0.4236, 0.354], ["S", "4a", 0.1426, 0.2602, 0.8926], ["S", "4a", 0.167, 0.0824, 0.3885]], "relaxed_in": "r²SCAN+rVV10", "starting_structure": "a calculated one from the Alexandria database"}, "ground_state": {"method": "r²SCAN+rVV10", "program": "dft", "energy_above_hull_meV_per_atom": 67, "magnetic_order": "none"}, "notes_on_the_results": {"notes": ["Those differ slightly, which adds to the error of any difference between the runs, and can by itself fail a check.", "The field's k-mesh was a little too coarse. So HSE06's response is corrected by two thirds of the change that r²SCAN shows from that mesh to a converged one, since HSE06's electronic permittivity changed by about that share in our tests. Uncorrected, the mean electronic permittivity is 5.24.", "The remaining notes are on the crystal's structure and ground state.", "The crystal lies 67 meV per atom above another structure of this formula, a measured one (COD 4000813) in space group I4_1/amd."]}, "run_times": {"this_property": ["HSE06 single point (10 atoms, 3×3×3 k-mesh): 32 s on 16 vCPUs (Intel Xeon).", "HSE06 DFPT permittivity and Born charges with their ground state (10 atoms, 3×3×3 k-mesh): 8.8 min on 16 vCPUs (Intel Xeon).", "r²SCAN DFPT permittivity and Born charges with their ground state (10 atoms, 3×3×3 k-mesh): 57 s on 16 vCPUs (Intel Xeon).", "r²SCAN DFPT permittivity and Born charges with their ground state (10 atoms, 63 k-points, further k-points of its own for the field's response): 33 s on 16 vCPUs (AMD EPYC).", "Together these used 2.9 vCPU-hours."]}}